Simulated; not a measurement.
{"subject": "InAs with Ge on 6.25% of the In sites (1.1×10²¹ cm⁻³)", "series": ["Dopants on 6.25% of the In sites of InAs (1.1×10²¹ cm⁻³)", "Ge on In in InAs"], "host": {"name": "InAs", "space_group": "F-43m", "conventional_vectors_ang": {"a": [6.082, 0.0, 0.0], "b": [0.0, 6.082, 0.0], "c": [0.0, 0.0, 6.082]}, "about": "Its lattice was relaxed beforehand in our DFT code, with r²SCAN+rVV10.", "conduction_edge_at": "Γ", "valence_edge_at": "Γ"}, "cell": {"about": "One neutral dopant in a periodic cell with the undoped lattice, so the dopants form an ordered array, all of them substitutional, with no pairs, clusters or compensating defects. It doesn't show whether so much can be dissolved, or how much of it would be active in a real sample. In particular, one neutral dopant can't form a negative DX centre by taking another's electron.", "formula": "In15As16Ge", "nearest_dopants_apart_ang": 10.5, "vectors_ang": [[-6.082, 6.082, 6.082], [6.082, -6.082, 6.082], [6.082, 6.082, -6.082]]}, "structure": {"method": "r²SCAN in VASP 6.6.1 (our patched build), on a k-mesh of 3×3×3, through Γ, with our own optimiser. PBEsol first relaxed 6 starts with no symmetry in a cell of 64 atoms: the dopant on its site, with its neighbours moved out or in, with a bond broken in either of two ways, and shaken. r²SCAN then relaxed the lowest few there, each with the symmetry that it nearly had, and the best once more with no symmetry and a bond stretched. The lowest, and up to three others that might be lower at this concentration, were then relaxed in this cell. A form with less symmetry is taken only if it's lower by about 0.03 eV. In r²SCAN, a dopant whose valence differs from the replaced atom's began with a moment, and unless one is given lost it, or was lower without it. A hybrid's own relaxation, which wasn't run, might trap a carrier that this leaves free.", "site": "In site, beside 4 As", "point_group": "-43m", "keeps_the_site's_symmetry": true, "dopant's_move_ang": 0.0, "bonds_ang": ["As 2.534", "As 2.534", "As 2.534", "As 2.534"], "the_replaced_atom's_bonds_ang": ["As 2.634", "As 2.634", "As 2.634", "As 2.634"], "atoms_near_the_dopant_ang": ["Ge 0.000 0.000 0.000", "As 1.463 -1.463 -1.463", "As -1.463 1.463 -1.463", "As -1.463 -1.463 1.463", "As 1.463 1.463 1.463"]}, "lattice_strain": {"method": "r²SCAN in VASP 6.6.1 (our patched build): the doped cell's stress, less the undoped cell's and corrected for the plane waves' cutoff and the forces left on its atoms, over the host's stiffness. This is the strain that would free the cell, to first order, averaged over the dopant's orientations. It includes the free carriers' own effect. The bands below are at the undoped lattice, and the gap's further change is the undoped host's under this strain, in r²SCAN.", "known_error": "Against measured lattices, for 17 dopants in Si, Ge, diamond, GaAs, GaSb and two oxides, the median error in the strain over the dopants' density was 0.25 Å³, or 9%, with every sign right, which passed our check. In those oxides, Nb's in SrTiO₃ was 1% too large, and Sn's in In₂O₃ 37% too small. It has no layered host. ", "mean_linear_strain_percent": -0.103, "linear_strain_over_the_dopants'_density_ang3": -0.93, "gap's_further_change_eV": 0.017}, "bands": {"method": "Each method is a self-consistent run in VASP 6.6.1 (our patched build) on the structure above, with a Gaussian smearing of 0.08 eV and no spin–orbit coupling. Our own script unfolds its orbitals by projecting them on the host's Bloch states. A doped cell's band edge is where most of the weight of the host's edge state has gone, so the dopant's own states may lie in the gap beyond it. Where the dopant splits degenerate states, an edge or valley is the mean of those that fold onto one k-point of the cell. Changes are from the same cell with no dopant, and an edge's own shift is against the mean potential at the cores of the host's atoms beyond the dopant's neighbours. A share on an atom is that of the weight within all the atoms' spheres. Carriers count as free where over half of their orbital (or 35%, if that gives a whole number of them) lies on the host's few states nearest the edge, or nearly all on its nearest dozen, and the edge itself holds some. Two filled orbitals that share one such state evenly count as one. The plane waves reach 430 eV, with the PAW files As_GW, Ge_d_GW and In_d_GW. The undoped host's Fermi surface for that many carriers comes from fine k-meshes of its primitive cell, in the same method, at 0 K, and gives the rigid bands' values. The unfolded band's shift and slope at 4 pairs of k-points then give the values with the dopant, and those with the same carriers in a uniform background in its place. Those points lie away from the array's Bragg planes, on HSE06's surface for the nearest of 0.5, 1, 2 or 3 carriers in the cell. An ordered array also slows an orbital just by mixing in the host's states that it folds nearby, as a random alloy wouldn't. So the slope is divided by that which the same mixture of up to 14 of the nearest would have in the rigid bands. The Fermi level and the edges keep the array's repulsion between those states, except among nearly level ones, whose mean is taken. The optical mass is ne²/ε₀ωp², with ωp unscreened, so a measured plasma edge lies lower by about √ε∞. It has no enhancement by phonons. None of these functionals has the carriers' dynamical screening, which narrows a real doped crystal's gap, and only the hybrid has part of their exchange. The absorption edge is the lowest vertical transition that the carriers don't block, whether or not it's allowed, with no excitons or band tails. The band that holds no carriers is taken to shift as its edge does. The array folds host states near the conduction edge onto each other, and the dopant's self-consistent potential mixes them. The scattering potential is the root-mean-square matrix element between those that first become nearly level, about 1.19 eV from the edge and 1.03 Å⁻¹ apart, times the cell's volume. Where a second band is nearly level at the same wavevector, the mean includes the element with it too, which may be zero by symmetry. In the Born approximation the rate of scattering between them goes as its square. It isn't a mobility, and says nothing of scattering between other states. It's left out where the dopant mixes them strongly with further levels.", "known_error": "The masses missed our check against measured plasma energies: for 10 pairs of host and dopant, HSE06's median error was 32%, and the meta-GGAs' 19 to 34%. In HSE06, Mo in In₂O₃ got no mass, and counts as a miss. P in Ge was within 1%, Sn in In₂O₃ about 10% too light, C in GaAs 45% too heavy, and Nb in SrTiO₃ 65% too light. Two labs' masses for Al in ZnO themselves differ by a factor of 1.8. The rise of the absorption edge, or of the Fermi level over the valence edge, missed our check: for 10 donors in oxides and GaN, HSE06's was always above the measured one, by a median of 0.24 eV, or 82%, and the meta-GGAs' by 0.23 to 0.29 eV. It had the right order in 39 of the 41 pairs of one lab's samples that differ by over 0.05 eV. The gap's narrowing by carriers missed our check: for Si in β-Ga₂O₃ and Zn in GaAs, HSE06 gave only about 12% of that inferred from measurements, and the meta-GGAs about 5%. In our tests on F in ZnO and Al in Si, a cutoff of 620 eV with finer grids moved the meta-GGAs' change of gap, Fermi level and mass by at most 1%. For Al in 54 atoms of Si, a finer k-mesh moved HSE06's by 3%, 1% and under 1%. The array's shape matters. For 147 dopants in two shapes of cell, scaled to one concentration, r²SCAN's change of gap differed by a median of 0.012 eV (28% of it), and for one in ten by over 0.04 eV, or more than its own size. Between two shapes of cell, for 120 donors and acceptors in r²SCAN, the dopant's effect on the Fermi level differed by a median of 0.006 eV (2% of its depth), and for one in ten by over 0.04 eV (9%). Its effect on the mass differed by under 4% of the mass for nine in ten.", "HSE06, a screened hybrid": {"k_mesh": "2×2×2, shifted off Γ", "spin": "It was run without spin.", "outcome": "Each dopant gives 1 free electron to the host's conduction band, or 1.1×10²¹ cm⁻³.", "undoped_gap_eV": 0.382, "gap_change_eV": -0.236, "conduction_edge": {"shift_eV": -0.295, "weight_kept_percent": 91, "on_the_dopant_percent": 5.9, "split_between": [{"shift_eV": -0.295, "weight_percent": 90}, {"shift_eV": 1.598, "weight_percent": 8}]}, "valence_edge": {"shift_eV": -0.06, "weight_kept_percent": 98, "on_the_dopant_percent": 0.8}, "free_electrons": {"undoped_in_a_uniform_background": {"gap_change_eV": -0.055, "fermi_level_above_the_conduction_edge_eV": 1.519, "absorption_edge's_rise_eV": 1.573, "optical_mass_in_electron_masses": 0.246, "unscreened_plasma_energy_eV": 2.49}, "undoped_with_rigid_bands": {"fermi_level_above_the_conduction_edge_eV": 1.501, "absorption_edge's_rise_eV": 1.61, "optical_mass_in_electron_masses": 0.247, "unscreened_plasma_energy_eV": 2.49, "states_at_the_fermi_level_per_eV_cm3": 5e+21}}, "scattering_potential_for_electrons_eV_ang3": 130.0, "notes": ["We couldn't follow the unfolded band at the sampled k-points, where the dopant mixes strongly with it or another band crosses it, so it's given no Fermi level or mass."]}, "r²SCAN, a meta-GGA": {"k_mesh": "6×6×6, shifted off Γ", "spin": "It was run without spin.", "outcome": "Each dopant gives 1 free electron to the host's conduction band, or 1.1×10²¹ cm⁻³.", "gap_change_eV": -0.2, "conduction_edge": {"shift_eV": -0.268, "weight_kept_percent": 91, "on_the_dopant_percent": 5.2, "split_between": [{"shift_eV": -0.268, "weight_percent": 91}, {"shift_eV": 1.507, "weight_percent": 7}]}, "valence_edge": {"shift_eV": -0.068, "weight_kept_percent": 98, "on_the_dopant_percent": 0.7}, "free_electrons": {"undoped_in_a_uniform_background": {"gap_change_eV": -0.015, "fermi_level_above_the_conduction_edge_eV": 1.451, "absorption_edge's_rise_eV": 1.536, "optical_mass_in_electron_masses": 0.254, "unscreened_plasma_energy_eV": 2.45}, "undoped_with_rigid_bands": {"fermi_level_above_the_conduction_edge_eV": 1.45, "absorption_edge's_rise_eV": 1.55, "optical_mass_in_electron_masses": 0.254, "unscreened_plasma_energy_eV": 2.46, "states_at_the_fermi_level_per_eV_cm3": 5.3e+21}, "rigid_bands'_change_with_spin_orbit_coupling": {"fermi_level's_depth_eV": -0.004, "optical_mass_percent": 0}}, "scattering_potential_for_electrons_eV_ang3": 120.0, "notes": ["We couldn't follow the unfolded band at the sampled k-points, where the dopant mixes strongly with it or another band crosses it, so it's given no Fermi level or mass.", "The conduction edge has fallen below the valence edge, so the gap is inverted."]}, "TASK, a meta-GGA made for band gaps": {"k_mesh": "6×6×6, shifted off Γ", "spin": "It was run without spin.", "outcome": "Each dopant gives 1 free electron to the host's conduction band, or 1.1×10²¹ cm⁻³.", "gap_change_eV": -0.268, "conduction_edge": {"shift_eV": -0.336, "weight_kept_percent": 89, "on_the_dopant_percent": 7.5, "split_between": [{"shift_eV": -0.336, "weight_percent": 89}, {"shift_eV": 1.414, "weight_percent": 10}]}, "valence_edge": {"shift_eV": -0.068, "weight_kept_percent": 98, "on_the_dopant_percent": 0.7}, "free_electrons": {"undoped_in_a_uniform_background": {"gap_change_eV": -0.039, "fermi_level_above_the_conduction_edge_eV": 1.399, "absorption_edge's_rise_eV": 1.478, "optical_mass_in_electron_masses": 0.27, "unscreened_plasma_energy_eV": 2.38}, "undoped_with_rigid_bands": {"fermi_level_above_the_conduction_edge_eV": 1.391, "absorption_edge's_rise_eV": 1.508, "optical_mass_in_electron_masses": 0.271, "unscreened_plasma_energy_eV": 2.38, "states_at_the_fermi_level_per_eV_cm3": 5.5e+21}}, "scattering_potential_for_electrons_eV_ang3": 140.0, "notes": ["We couldn't follow the unfolded band at the sampled k-points, where the dopant mixes strongly with it or another band crosses it, so it's given no Fermi level or mass."]}, "LAK, a meta-GGA made for gaps and bonding": {"k_mesh": "6×6×6, shifted off Γ", "spin": "It was run without spin.", "outcome": "Each dopant gives 1 free electron to the host's conduction band, or 1.1×10²¹ cm⁻³.", "gap_change_eV": -0.23, "conduction_edge": {"shift_eV": -0.293, "weight_kept_percent": 89, "on_the_dopant_percent": 6.2, "split_between": [{"shift_eV": -0.293, "weight_percent": 89}, {"shift_eV": 1.318, "weight_percent": 9}]}, "valence_edge": {"shift_eV": -0.063, "weight_kept_percent": 98, "on_the_dopant_percent": 0.7}, "free_electrons": {"undoped_in_a_uniform_background": {"gap_change_eV": -0.014, "fermi_level_above_the_conduction_edge_eV": 1.318, "absorption_edge's_rise_eV": 1.405, "optical_mass_in_electron_masses": 0.269, "unscreened_plasma_energy_eV": 2.39}, "undoped_with_rigid_bands": {"fermi_level_above_the_conduction_edge_eV": 1.318, "absorption_edge's_rise_eV": 1.419, "optical_mass_in_electron_masses": 0.268, "unscreened_plasma_energy_eV": 2.39, "states_at_the_fermi_level_per_eV_cm3": 5.4e+21}}, "scattering_potential_for_electrons_eV_ang3": 130.0, "notes": ["We couldn't follow the unfolded band at the sampled k-points, where the dopant mixes strongly with it or another band crosses it, so it's given no Fermi level or mass."]}}, "run_times": ["PBEsol relaxation of a doped cell in VASP, 6 runs (64 atoms): 128 to 386 s each on 16 vCPUs (AMD EPYC).", "r²SCAN relaxation of a doped cell in VASP, 3 runs (64 atoms): 1,706 to 5,757 s each on 32 vCPUs (AMD EPYC).", "r²SCAN relaxation of a doped cell in VASP (32 atoms): 446 s on 16 vCPUs (AMD EPYC).", "r²SCAN bands of the doped cell in VASP (32 atoms): 565 s on 32 vCPUs (AMD EPYC).", "r²SCAN stress of the doped cell in VASP (32 atoms): 1,303 s on 16 vCPUs (AMD EPYC).", "r²SCAN stress of the undoped cell in VASP (32 atoms): 1,135 s on 16 vCPUs (AMD EPYC).", "r²SCAN bands of the undoped cell in VASP (32 atoms): 1,056 s on 32 vCPUs (AMD EPYC).", "r²SCAN bands of the undoped cell with carriers in a uniform background in VASP (32 atoms): 588 s on 32 vCPUs (AMD EPYC).", "TASK bands of the doped cell in VASP (32 atoms): 513 s on 32 vCPUs (AMD EPYC).", "TASK bands of the undoped cell in VASP (32 atoms): 592 s on 32 vCPUs (AMD EPYC).", "TASK bands of the undoped cell with carriers in a uniform background in VASP (32 atoms): 490 s on 32 vCPUs (AMD EPYC).", "LAK bands of the doped cell in VASP (32 atoms): 672 s on 32 vCPUs (AMD EPYC).", "LAK bands of the undoped cell in VASP (32 atoms): 694 s on 32 vCPUs (AMD EPYC).", "LAK bands of the undoped cell with carriers in a uniform background in VASP (32 atoms): 502 s on 32 vCPUs (AMD EPYC).", "HSE06 bands of the doped cell in VASP (32 atoms): 2,613 s on 32 vCPUs (AMD EPYC).", "HSE06 bands of the undoped cell in VASP (32 atoms): 1,952 s on 32 vCPUs (AMD EPYC).", "HSE06 bands of the undoped cell with carriers in a uniform background in VASP (32 atoms): 1,876 s on 32 vCPUs (AMD EPYC)."]}